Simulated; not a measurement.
{"formula": "LiLa4CuO8", "space_group": "Cmmm", "property": "elastic stiffness", "method": {"name": "r²SCAN, from the stresses under small strains with the atoms relaxed, at 0 K", "program": "dft", "known_error": "In our tests of r²SCAN on semiconductors and insulators without moments, the bulk modulus was typically 6% from the measured one (167 crystals), and the shear modulus 4%, mostly too high (57)."}, "notes": ["The remaining notes are on the crystal's structure and ground state.", "In our tests on oxides and fluorides of Cu or Ag that is beyond divalent, the gap in r²SCAN was typically 45 to 65% narrower than HSE06's, which may itself be too wide."], "caution": "Some of these results are doubtful; see the notes after them.", "structure": {"cell": {"a": 5.267, "b": 13.195, "c": 5.259}, "sites": [["Li", "2a", 0, 0, 0], ["La", "4i", 0, 0.3609, 0], ["La", "4j", 0, 0.1377, 0.5], ["Cu", "2c", 0.5, 0, 0.5], ["O", "4i", 0, 0.1785, 0], ["O", "4j", 0, 0.3149, 0.5], ["O", "8o", 0.2578, 0, 0.2561]], "relaxed_in": "r²SCAN", "starting_structure": "a measured one from the Crystallography Open Database"}, "values": {"bulk_modulus_GPa": null, "shear_modulus_GPa": null, "young_modulus_GPa": null, "poisson_ratio": null, "elastically_stable": null, "elastic_constants_GPa": null, "density_g_per_cm3": 6.85}, "ground_state": {"method": "r²SCAN", "program": "dft", "energy_above_hull_meV_per_atom": 0, "magnetic_order": "none"}, "notes_on_the_results": {"notes": ["Two cells with opposite strains lie on average 0.05 meV per atom lower than they would if their stress were linear in the strain, so the stresses give no reliable elastic constants. That happens where the structure is a shallow saddle at 0 K, so that a small strain of either sign tips its atoms off their places.", "A linear fit to the stresses all the same gives, in GPa, C₁₁ = 231, C₁₂ = 101, C₁₃ = 92.4, C₂₂ = 284, C₂₃ = 100, C₃₃ = 238, C₄₄ = 62.8, C₅₅ = 99.4, C₆₆ = 72.1 (atoms relaxed under strains of about 1%, x along a and y in the plane of a and b). Hill's mean of those gives a bulk modulus of 148 GPa and a shear modulus of 76.5 GPa. These numbers may be far off, and don't count as results.", "The remaining notes are on the crystal's structure and ground state.", "Learned potentials relaxed some other structures of this formula and put them higher, and DFT didn't calculate them, so one may still be lower."]}, "run_times": {"this_property": ["r²SCAN relaxation in a fixed cell for the elastic constants, 7 runs (14 atoms, 120 k-points): from 9 s (1 step) to 20 s (6 steps) on 16 vCPUs (AMD EPYC), summing to 1.8 min."]}}